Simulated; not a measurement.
{"formula": "Ba2Pt2Al", "space_group": "R-3m", "property": "plasma frequency and Fermi velocity", "method": {"name": "r²SCAN+rVV10", "program": "The DFT code and BoltzTraP2 26.3.1", "known_error": "In our tests on 28 metals, its plasma frequencies missed the measured ones by 13% in the median and were mostly too high, most of all in the magnets Fe and FeSn, at 1.7 and 2.6 times the measured."}, "notes": ["BoltzTraP2 interpolated the bands from 144 irreducible k-points. The sums over the Fermi surface are at 300 K, without spin–orbit coupling. The plasma frequency is Drude's, unscreened. All electrons are taken to have one mean free path λ, which isn't calculated. Correlations that make electrons heavier are left out.", "These are the figures of the magnetic order that is given, and can change much with that order."], "caution": "The crystal's structure or ground state is in some doubt; see the notes after the results.", "values": {"plasma_frequency_eV": 3.4, "rms_fermi_velocity_1e5_m_per_s": 5.11, "resistivity_times_mean_free_path_1e-16_ohm_m2": 23.7, "lowest_plasma_frequency_eV": 1.78, "highest_plasma_frequency_eV": 3.97, "resistivity_times_mean_free_path_along_best_axis_1e-16_ohm_m2": 18.1, "resistivity_times_mean_free_path_along_worst_axis_1e-16_ohm_m2": 63.1, "spin_polarisation_of_current_percent": 8}, "structure": {"cell": {"a": 4.348, "c": 29.051}, "sites": [["Ba", "6c", 0, 0, 0.4258], ["Pt", "6c", 0, 0, 0.311], ["Al", "3a", 0, 0, 0]], "relaxed_in": "r²SCAN+rVV10", "starting_structure": "a calculated one from the Alexandria database"}, "ground_state": {"method": "r²SCAN+rVV10", "program": "dft", "energy_above_hull_meV_per_atom": 61, "magnetic_order": "ferromagnetic", "kind_of_order_is_decided_in_this_method": false}, "notes_on_the_results": {"notes": ["The plasma frequency is 3.97 eV in the ab plane and 1.78 along c, with a root mean square of 3.40.", "The resistivity times λ is 18.1 × 10⁻¹⁶ Ω m² in the ab plane and 63.1 along c, with a harmonic mean of 23.7.", "The mean plasma frequency is 2.50 eV for the majority spin and 2.30 eV for the minority spin, which add in squares. In these sums the two spins have 0.30 and 0.23 states per eV and atom, with root-mean-square velocities of 5.01 and 5.24 × 10⁵ m/s. With one relaxation time, the current's spin polarisation is 8%, in favour of the majority spin.", "The remaining notes are on the crystal's structure and ground state.", "Another structure of this formula, one built by analogy with a form of Ca₂Pt₂Al, in space group C2/c, lies 29 meV per atom below the crystal.", "The magnetic order is undecided, since no order with opposed spins was tried. DFT often gives a metal weak moments that the real one lacks, so this one's may not be real."]}, "run_times": {"this_property": ["r²SCAN+rVV10 single point with band energies, 3 runs (5 atoms, 722 k-points, spin-polarised): from 10 s (bands at 66 k-points) to 34 s (bands at 320 k-points) on 16 vCPUs (AMD EPYC), summing to 61 s.", "BoltzTraP2, band interpolation and Boltzmann transport, 2 runs (5 atoms, 6 bands): 7 s (66 irreducible k-points) and 7 s (144 irreducible k-points) on 4 vCPUs (AMD EPYC).", "Together these used 17 vCPU-minutes."]}}